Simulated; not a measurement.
{"subject": "Diffusion of one F adatom on monolayer 1T-PtS₂", "series": ["Adatoms on monolayer 1T-PtS₂, in which the adatom changes", "F adatoms on free-standing monolayers, in which the monolayer changes"], "substrate": "The cell has Pt₁₆S₃₂ and one adatom, in 14.09 × 14.09 Å at 60°, and is 18.0 Å high. The sheet is free-standing, with no atom held, and its unstrained r²SCAN+rVV10 lattice constant is 3.523 Å. The clean slab was relaxed in each semilocal method, also from one random shake, which found nothing lower by over 0.02 eV.", "method": {"r²SCAN+rVV10": "Plane-wave PAW in the DFT code, with a cutoff of 570 eV (the middle of a smooth one), 2 × 2 k-points centred on Γ, Gaussian smearing of 0.01 eV extrapolated to zero, and a dipole correction. Spin is collinear, with a free moment. Each site and saddle is converged to 0.03 eV/Å on DFT's own forces, and each saddle's DFT curvature along its path is negative or nearly zero, unless a doubt says otherwise. Forces had an SCF tolerance of 1e-6 eV an atom, which is looser than the default. Each energy had the default, and the program's search for lower electronic states.", "rev-vdW-DF2": "Converged in the same way at its own lattice constant (+0.8%), with a cutoff of 510 eV. Its points began at r²SCAN+rVV10's, and it had no search of its own for other sites or paths.", "PBEsol": "Converged in the same way at its own lattice constant (+0.3%), with a cutoff of 510 eV. Its points began at r²SCAN+rVV10's, and it had no search of its own for other sites or paths.", "HSE06+D3(BJ)": "Single points on r²SCAN+rVV10's structures, at 510 eV, with the search for lower electronic states. D3 has its published weights, under which its coefficients can jump along a path, so the barriers are HSE06's without it. Only each route's highest saddle was repeated.", "search": "The learned potential PET-MAD-S v1.6.0 and then PET-OMAD-S v1.0.0, corrected to this case's 27 r²SCAN+rVV10 points, proposed the structures. From 8 unlike places it found 1 site and traced 2 paths between sites. Exchange with the surface's atoms isn't covered. Every energy here is DFT's, but which sites a saddle joins, and the stability of each point in other directions, rest on that corrected potential.", "left_out": "The energies have no zero-point or thermal part, and no spin–orbit coupling. The cell is neutral, and the surface has no defects but those named."}, "known_errors": ["Against 87 measured barriers on flat faces, mostly of metals, r²SCAN+rVV10's median error is 26% (0.08 eV), more often too high than too low, which misses our mark of 20%. Between cases that share an adatom or a substrate and differ by over 0.1 eV, it has the right order in 169 of 186 pairs, with a mean error of 47% of the mean difference. The measurements have errors too, and those of different laboratories sometimes differ severalfold. Only 9 of them aren't on metals (Ge(001), Si(001), TiO2(110), graphene), and there the median error is 31% (0.09 eV), or 26% in PBEsol.", "Against 26 measured adsorption energies of metal atoms, nearly all on metals, r²SCAN+rVV10's median error is 26% (0.53 eV; always guessing the measured median gives 15%), and it binds too strongly in 21. That misses our mark of 10%.", "A harder search from other starts, begun on another potential, was made for 10 random cases of this sort. It changed 1 of 8 barriers by over 0.03 eV (+0.03 eV), and 1 more had a value in only one of the searches. Rearranged structures are only met by chance, and it met one over 0.1 eV below the usual search's lowest in none of those cases. In one its lowest site was 0.4 eV (15%) higher.", "In 5 random cases on sheets, a wider cell changed barriers by a mean of 0.01 eV (2% of their mean size) and at most 0.02 eV, and adsorption energies by a mean of 0.03 eV (1% of their mean size) and at most 0.08 eV. In 1 case the larger cell gave no barrier."], "meanings": "An adsorption energy is from the clean slab and the free atom, and is negative where the atom binds. A barrier for hopping is the highest saddle on the lowest route that was found from the adatom's lowest site to a copy of it, less that site's energy. A structure counts as rearranged, and not as a site, if an atom of the slab has left its place, or if the adatom lies over 2 Å below where it would touch the slab from above (by covalent radii).", "energies_eV": {"barrier for hopping, in the easiest direction": {"r²SCAN+rVV10": 0.655, "rev-vdW-DF2": 0.504, "PBEsol": 0.539, "HSE06": 0.894}, "adsorption energy": {"r²SCAN+rVV10": -1.781, "rev-vdW-DF2": -2.097, "PBEsol": -2.29, "HSE06+D3(BJ)": -1.546}}, "agreement_between_methods": ["The barrier for hopping spans 0.390 eV among these 4 methods, or 60% of their mean size.", "The adsorption energy spans 0.744 eV among these 4 methods, or 39% of their mean size.", "They agree on the sign of each energy that more than one of them gives."], "rates_per_second": {"about": "At 25, 100, 250 and 400 °C, for crossing one copy of that saddle from the site that its barrier counts from, by transition-state theory with no tunnelling or recrossing. Every method takes r²SCAN+rVV10's prefactors, which treat the adatom alone, on a held slab, as a quantum harmonic oscillator. The prefactors haven't been checked against measurements, and an error of 0.1 eV in a barrier changes a rate 49-fold at 25 °C and 5.6-fold at 400 °C.", "hopping, in the easiest direction": {"prefactor": "1.1e13, 1.1e13, 1.0e13, 9.8e12 (from vibrations of 4.4, 4.6 and 12.9 THz at the site, and 3.9 and 6.9 THz across the saddle)", "r²SCAN+rVV10": "9.4e1, 1.5e4, 4.9e6, 1.2e8", "rev-vdW-DF2": "3.3e4, 1.6e6, 1.4e8, 1.7e9", "PBEsol": "8.6e3, 5.5e5, 6.4e7, 9.1e8", "HSE06": "8.6e-3, 8.8e0, 2.4e4, 2.0e6", "fastest_over_slowest": "3.9e6, 1.9e5, 5.7e3, 8.3e2"}}, "routes_in_r²SCAN+rVV10": {"barrier for hopping, in the easiest direction": "Routes of this height span the whole plane. On the corrected potential one of them has 2 moves, of 2.0 and 1.5 Å, and advances by (1.8, -3.0) Å."}, "sites_and_saddles_in_r²SCAN+rVV10": {"lowest site": {"place": "0.9 Å from the site above a chalcogen of the lower plane", "nearest_neighbours_A": "1 S at 1.70", "height_over_the_clean_slab's_outermost_atom_A": 1.45, "most_displaced_atom_of_the_slab": "S, by 0.16 Å", "adatom's_Bader_charge_e": -0.6, "adatom's_Hirshfeld_moment_muB": 0.11, "cell's_moment_muB": 1.0, "highest_filled_and_lowest_empty_level_at_the_sampled_k_points_from_the_vacuum_eV": {"r²SCAN+rVV10": [-6.11, -5.37], "HSE06+D3(BJ)": [-6.44, -5.1]}, "atoms_around_the_adatom_A": "F 0.00 0.00 0.00; S 0.90 -0.52 -1.34; S -2.56 -0.58 -1.43; S -0.78 2.51 -1.43; Pt -0.77 -1.58 -2.64; Pt 0.99 1.46 -2.64; Pt -2.53 1.46 -2.68; S -0.75 -3.64 -1.42; S 2.78 2.47 -1.42; S -0.76 0.44 -3.90"}, "saddle of the hop": {"energy_over_the_lowest_site_eV": 0.655, "place": "0.5 Å from the site above a chalcogen of the lower plane", "nearest_neighbours_A": "2 S at 2.22, 1 S at 2.87, 1 Pt at 2.96", "height_over_the_clean_slab's_outermost_atom_A": 1.29, "most_displaced_atom_of_the_slab": "S, by 0.04 Å", "adatom's_Bader_charge_e": -0.52, "adatom's_Hirshfeld_moment_muB": 0.28, "cell's_moment_muB": 1.0, "highest_filled_and_lowest_empty_level_at_the_sampled_k_points_from_the_vacuum_eV": {"r²SCAN+rVV10": [-6.72, -6.41], "HSE06+D3(BJ)": [-6.99, -6.29]}, "adatom's_rough_share_of_the_motion_along_the_path": 0.61, "atoms_around_the_adatom_A": "F 0.00 0.00 0.00; S -0.43 1.77 -1.28; S 1.31 -1.26 -1.28; S -2.22 -1.28 -1.28; Pt 1.33 0.77 -2.53; Pt -0.44 -2.28 -2.51; Pt -2.20 0.76 -2.51; S 3.09 1.78 -1.28; S -0.44 -0.26 -3.76"}}, "clean_surface": {"band_edges_on_a_Γ_centred_3x3_mesh_from_the_vacuum_eV": {"r²SCAN+rVV10": [-6.68, -4.6], "HSE06+D3(BJ)": [-7.04, -4.33]}, "the_same_at_the_k_points_of_the_adatom's_runs,_which_can_miss_the_edges": {"r²SCAN+rVV10": [-6.68, -4.6], "HSE06+D3(BJ)": [-7.08, -4.33]}}, "free_atom": {"moment_muB": {"r²SCAN+rVV10": 1.0, "rev-vdW-DF2": 1.0, "PBEsol": 1.0, "HSE06+D3(BJ)": 1.0}}, "run_times": ["r²SCAN+rVV10 scan of a sheet's lattice constant in the DFT code (3 atoms): 19 s on 8 vCPUs (AMD EPYC).", "r²SCAN+rVV10 relaxation of a clean slab (48 atoms): 124 s on 16 vCPUs (AMD EPYC).", "search for sites and paths on the learned potential PET-MAD-S v1.6.0 (49 atoms): 146 s on 8 vCPUs (AMD EPYC).", "r²SCAN+rVV10 single points that steer the search in the DFT code, 4 runs (49 atoms): 12 to 13 s each on one H100.", "search for sites and paths on the learned potential PET-OMAD-S v1.0.0, corrected to the DFT points so far, 2 runs (49 atoms): 96 to 98 s each on 8 vCPUs (AMD EPYC, Intel Xeon).", "r²SCAN+rVV10 points that settle a minimum, and its search for lower states, in the DFT code (49 atoms): 70 s on one H100.", "r²SCAN+rVV10 points that settle a saddle, and its search for lower states, in the DFT code (49 atoms): 106 s on one H100.", "r²SCAN+rVV10 single point of a clean slab, with the search for lower states, in the DFT code (48 atoms): 245 s on 16 vCPUs (AMD EPYC 9755).", "r²SCAN+rVV10 states of a free atom in the DFT code (1 atoms): 36 s on 8 vCPUs (AMD EPYC).", "r²SCAN+rVV10 single point of a clean slab, for its band edges, in the DFT code (48 atoms): 8 s on one H100.", "r²SCAN+rVV10 single points for the adatom's vibrations in the DFT code, 2 runs (49 atoms): 25 s each on one H100.", "rev-vdW-DF2 scan of a sheet's lattice constant in the DFT code (3 atoms): 51 s on 8 vCPUs (Intel Xeon).", "rev-vdW-DF2 relaxation of a clean slab, 2 runs (48 atoms): 15 to 245 s each on 16 vCPUs (Intel Xeon).", "rev-vdW-DF2 single point of a clean slab, with the search for lower states, in the DFT code (48 atoms): 15 s on one H100.", "rev-vdW-DF2 states of a free atom in the DFT code (1 atoms): 24 s on 8 vCPUs (AMD EPYC).", "rev-vdW-DF2 points that settle a minimum, and its search for lower states, in the DFT code (49 atoms): 41 s on one H100.", "rev-vdW-DF2 points that settle a saddle, and its search for lower states, in the DFT code (49 atoms): 32 s on one H100.", "PBEsol scan of a sheet's lattice constant in the DFT code (3 atoms): 34 s on 8 vCPUs (Intel Xeon).", "PBEsol relaxation of a clean slab, 2 runs (48 atoms): 13 to 53 s each on 16 vCPUs (AMD EPYC, Intel Xeon).", "PBEsol single point of a clean slab, with the search for lower states, in the DFT code (48 atoms): 11 s on one H100.", "PBEsol states of a free atom in the DFT code (1 atoms): 11 s on 8 vCPUs (AMD EPYC).", "PBEsol points that settle a minimum, and its search for lower states, in the DFT code (49 atoms): 41 s on one H100.", "PBEsol points that settle a saddle, and its search for lower states, in the DFT code (49 atoms): 27 s on one H100.", "HSE06+D3(BJ) single point of a clean slab, with the search for lower states, in the DFT code (48 atoms): 460 s on 32 vCPUs (AMD EPYC).", "HSE06+D3(BJ) states of a free atom in the DFT code (1 atoms): 23 s on 8 vCPUs (AMD EPYC).", "HSE06+D3(BJ) single point of a clean slab, for its band edges, in the DFT code (48 atoms): 9 s on one H100.", "HSE06+D3(BJ) single points, with the search for lower states, in the DFT code (49 atoms): 66 s on one H100."]}